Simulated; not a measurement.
{"formula": "Pb2NpO5", "space_group": "Immm", "property": "effective masses", "method": {"name": "r²SCAN without spin–orbit coupling or phonons, as the bare bands' conductivity masses, averaged over each edge's carriers at 300 K", "program": "The DFT code and BoltzTraP2 26.3.1"}, "notes": ["A carrier's mass is the harmonic mean over directions.", "The distance to the next band is the least at one k-point, among the states within 0.1 eV of the edge.", "The moments are held in their order, which a real crystal may have lost at 300 K. Another order, even of nearly the same energy, can halve or double a heavy mass.", "Values are capped at 50 mₑ. A heavier mass is only rough, and the interpolation's noise can make it far too light.", "In reality an actinide's 5f bands are much changed by spin–orbit coupling and by correlation, which are left out, so the figures for any edge that is made of them are only a rough guide.", "The remaining notes are on the crystal's structure and ground state.", "A partly filled 5f shell has several states in r²SCAN, and a calculation can end in one that is up to 0.1 eV per atom above the lowest, with another gap and another ranking of the magnetic orders.", "The ground state's moments on neptunium are the spins alone, without the orbital moments that spin–orbit coupling brings. The real moments on neptunium, and their order, may be quite different, or they may vanish.", "r²SCAN puts the filled 5f levels of neptunium too high and the empty ones too low, so the real gap may be much wider than r²SCAN's, as it was by 1.5 to 2 eV in our tests of three dioxides.", "With spin–orbit coupling a gap in r²SCAN is usually too narrow, so it needn't be nearer the real one than the gap without.", "r²SCAN can choose the wrong magnetic order, or give one to a crystal that really has none."], "caution": "Some of these results are doubtful; see the notes after them.", "structure": {"cell": {"a": 4.236, "b": 5.873, "c": 10.535}, "sites": [["Pb", "4i", 0, 0, 0.3289], ["Np", "2a", 0, 0, 0], ["O", "2b", 0, 0.5, 0.5], ["O", "8l", 0, 0.2353, 0.1432]], "relaxed_in": "r²SCAN", "starting_structure": "a calculated one from the Alexandria database"}, "values": {"electron_mass_mₑ": 4.0, "electron_masses_by_direction_mₑ": {"along a": 1.6, "along b": 15, "along c": 27}, "electron_density_of_states_mass_mₑ": 12, "effective_density_of_conduction_states_at_300_K_per_cm3": 1.1e+21, "distance_to_the_next_conduction_band_of_its_spin_eV": 0.0, "hole_mass_mₑ": "over 50", "hole_masses_by_direction_mₑ": {"along b": 42, "along a": "over 50", "along c": "over 50"}, "hole_density_of_states_mass_mₑ": 24, "effective_density_of_valence_states_at_300_K_per_cm3": 2.9e+21, "distance_to_the_next_valence_band_of_its_spin_eV": 0.08}, "ground_state": {"method": "r²SCAN", "program": "dft", "energy_above_hull_meV_per_atom": 2, "magnetic_order": "antiferromagnetic"}, "notes_on_the_results": {"notes": ["Holes: 41.8 mₑ along b, 57 along a and 470 along c, with a harmonic mean of 69. Their density-of-states mass, with all bands and valleys, is 24.0 mₑ. At the edge's own wavevector, the next band of its spin lies 0.29 eV lower. Among the states within 0.1 eV of the edge, that vertical distance falls to about 0.08 eV.", "HSE06 puts a band edge in another valley, so the masses may differ from these.", "The magnetic cell is twice as large as the crystal's primitive cell. That folds the bands, so the next band can be the same one, brought from another wavevector."], "on_the_method": {"known_error": "We have no test on magnets or on bands as narrow as its electrons' and holes', whose masses depend strongly on the functional, and whose real carriers often hop as small polarons."}}, "run_times": {"this_property": ["r²SCAN single point with band energies, 5 runs (16 atoms, 216 k-points, spin-polarised): from 51 s (bands at 63 k-points) to 2.1 min (bands at 292 k-points) on 16 vCPUs (Intel Xeon), summing to 8.2 min.", "BoltzTraP2, band interpolation and Boltzmann transport (16 atoms, 18 bands, 589 irreducible k-points): 9 s on 4 vCPUs (AMD EPYC).", "Together these used 2.2 vCPU-hours."]}}